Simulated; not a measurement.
{"formula": "Zr2Mo3Ir", "space_group": "P6_3/mmc", "property": "Mössbauer parameters", "of": {"nucleus": "193Ir"}, "method": {"name": "r²SCAN", "program": "dft", "known_error": "These runs use's own PAW data, which differ from the ground state's."}, "notes": ["Spin–orbit coupling is left out, which can move the gradients at and beside Ir. In our tests it moved some heavy elements' by next to nothing, and Bi's in Bi₂Se₃ by over half."], "structure": {"cell": {"a": 5.214, "c": 9.043}, "sites": [["Zr", "4f", "1/3", "2/3", 0.0592], ["Mo", "6h", 0.8292, 0.6584, 0.25], ["Ir", "2a", 0, 0, 0]], "relaxed_in": "r²SCAN", "starting_structure": "a calculated one, made by putting other elements into a structure from the Materials Project or the Crystallography Open Database and relaxing it with the learned potential PET-OMat"}, "values": {"sites": {"Ir": {"isomer_shift_mm_per_s": 1.49, "quadrupole_splitting_mm_per_s": -2.49, "Vzz_1e21_V_per_m2": -16.2, "asymmetry": 0, "Vzz_axis": "along c"}}}, "ground_state": {"method": "r²SCAN", "program": "dft", "energy_above_hull_meV_per_atom": 26, "magnetic_order": "none"}, "notes_on_the_results": {"notes": ["The parameters are for atoms at rest. Velocities are for the γ ray of 73 keV. The splitting has the sign of eQVzz, for the ground level's tabulated quadrupole moment Q of +751 mb (Stone, IAEA, INDC(NDS)-0833, 2021).", "By Löwdin's projections in the DFT code, Ir's d orbitals hold 7.87 electrons, and dxy + dx²−y² − (dxz + dyz)/2 − dz² is +0.05, with z along the axis of Vzz. These counts move charge from anions to cations, so they compare only between sites with like neighbours, and to about 0.03 electron. A positive imbalance makes Vzz more positive, but uneven p orbitals, which aren't counted, often outweigh it.", "The isomer shift is against Ir metal, from the density at the nucleus by a straight line that is fitted to the measured shifts of 7 sites. So few sites make the known error itself unsure, and five of them are complex ions, which we calculated in salts of our own choice."]}, "run_times": {"this_property": ["r²SCAN single point with electric field gradients (12 atoms, 1,008 k-points): 64 s on 4 vCPUs (Intel Xeon).", "r²SCAN single point with electric field gradients on a coarser k-mesh as a check (12 atoms, 600 k-points): 33 s on 4 vCPUs (Intel Xeon).", "r²SCAN single point (12 atoms, 600 k-points): 55 s on 4 vCPUs (Intel Xeon).", "Together these used 10 vCPU-minutes."]}}